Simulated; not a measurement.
{"formula": "BaLa2Pd9", "space_group": "R-3m", "property": "relaxed structure and formation energy", "method": {"name": "r²SCAN", "program": "dft", "known_error": "On alloys and other crystals with few anions or none in our tests, it missed measured formation enthalpies by 0.05 eV per atom and volumes by 1.5% on average. Its competing phases and elements may have used any of our builds. Put on one zero, their energies agreed within 0.13 meV per atom in nine of ten, but about one magnetic run in fifty ended in another state."}, "notes": ["A learned potential took the relaxation's first steps, and DFT finished it. No distortion of lower symmetry was looked for, except any that an order of spins or orbitals brings, so the crystal may be unstable against one.", "The hull is built from a list of measured and predicted phases of these elements, in the same method. Most of those were relaxed by a learned potential and then loosely by DFT, which in a few left the potential's cell as it was.", "In our tests the cohesive energies of 22 transition metals missed by 0.4 eV per atom on average, and a compound carries its elements' errors in proportion.", "The states at the Fermi level are averaged over about 0.1 eV.", "A label such as Pd1 counts that element's sites, in the structure's order.", "Our list of phases has no other structure of this formula, so none was compared."], "values": {"formation_energy_eV_per_atom": -0.69, "energy_above_hull_meV_per_atom": 31, "cohesive_energy_eV_per_atom": 4.59, "band_gap_eV": 0.0, "states_at_fermi_level_per_eV_per_atom": 0.3, "unenhanced_sommerfeld_coefficient_mJ_per_K2_per_mol_of_atoms": 0.71, "density_g_per_cm3": 9.7, "volume_Å3_per_atom": 19.59, "magnetic_order": "none", "dimensions_of_bonding": 3, "is_polar": false, "nearest_neighbours_Å": {"Pd–Pd": 2.72, "La–Pd": 3.08, "Ba–Pd": 3.17}, "neighbours": {"Ba": "18 Pd (6 at 3.17 and 12 at 3.58 Å) and 2 La at 3.71 Å", "La": "12 Pd (6 at 3.08, 3 at 3.27 and 3 at 3.38 Å), 3 La at 3.55 Å and 1 Ba at 3.71 Å", "Pd1": "6 Pd at 2.72 Å and 6 La at 3.27 Å [icosahedron]", "Pd2": "9 Pd (3 at 2.78, 3 at 2.81 and 3 at 3.17 Å) and 3 Ba at 3.17 Å", "Pd3": "7 Pd at 2.72 to 2.81 Å, 3 La (2 at 3.08 and 1 at 3.38 Å) and 2 Ba at 3.58 Å [icosahedron]"}, "lowest_mixture_of_other_formulas": [{"formula": "LaPd3", "space_group": "Pm-3m", "share_of_atoms": 0.5, "formation_energy_eV_per_atom": -0.82, "structure_is_from": "the Materials Project"}, {"formula": "BaPd2", "space_group": "Fd-3m", "share_of_atoms": 0.25, "formation_energy_eV_per_atom": -0.648, "structure_is_from": "the Materials Project"}, {"formula": "LaPd5", "space_group": "P6/mmm", "share_of_atoms": 0.25, "formation_energy_eV_per_atom": -0.594, "structure_is_from": "the Materials Project"}], "energy_above_that_mixture_meV_per_atom": 31}, "structure": {"cell": {"a": 5.492, "c": 26.999}, "sites": [["Ba", "3a", 0, 0, 0], ["La", "6c", 0, 0, 0.1373], ["Pd", "3b", 0, 0, 0.5], ["Pd", "6c", 0, 0, 0.3328], ["Pd", "18h", 0.1652, 0.8348, 0.2481]], "relaxed_in": "r²SCAN", "before_relaxation": {"source": "a calculated one from the Alexandria database", "space_group": "R-3m", "cell": {"a": 5.541, "c": 27.223}, "sites": [["Ba", "3a", 0, 0, 0], ["La", "6c", 0, 0, 0.1377], ["Pd", "3b", 0, 0, 0.5], ["Pd", "6c", 0, 0, 0.3329], ["Pd", "18h", 0.165, 0.835, 0.2477]]}}, "notes_on_the_results": {"notes": ["The formation energy is relative to bcc Ba, double hcp La and fcc Pd (ferromagnetic in r²SCAN, unlike the real metal; the moments lower that metal by about 10 meV per Pd atom).", "No lower state came from starting with parallel spins."]}, "run_times": {"relaxation_and_ground_state": ["The learned potential PET-MAD, first guess at the structure, which DFT may not use (12 atoms): 13 s on 4 vCPUs (AMD EPYC).", "r²SCAN single point, 5 runs (12 atoms): from 10 s (49 k-points, spin-polarised) to 33 s (500 k-points) on 4 vCPUs (Intel Xeon), summing to 1.8 min.", "r²SCAN relaxation (12 atoms, 196 k-points, 5 steps): 14 s on 16 vCPUs (Intel Xeon).", "r²SCAN single point with band energies (12 atoms, 196 k-points, bands at 98 k-points): 14 s on 16 vCPUs (Intel Xeon).", "Together these used 16 vCPU-minutes."]}}